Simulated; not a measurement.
{"formula": "HfFeSi2", "space_group": "Immm", "property": "Bader charges", "method": {"name": "r²SCAN, with Bader's analysis of the density", "program": "our DFT code", "known_error": "In our tests on over 100 crystals, our DFT code's and VASP's mean charges of an element differed by 0.01 e in the median, and by about 0.3 e at most, in perchlorates, where our DFT code's match a calculation with all the electrons."}, "notes": ["Sites are numbered by element in the order of the structure's list, and are given only where an element's atoms differ by 0.05 e or more.", "A Bader charge is not an oxidation state: in a salt it's usually smaller, and in an alloy it also counts how the atoms share the space.", "Our own script averages the atoms' charges, and gives any maximum of the density on a bond between two like atoms of a non-metal or metalloid to those atoms.", "Electrons between the atoms, as in an electride, count as an atom's unless the density has a maximum there.", "The values leave out spin–orbit coupling.", "The remaining notes are on the crystal's structure and ground state.", "r²SCAN puts the magnetic metals Cr, Fe and Co too low in energy beside many of their compounds, so one that has been made can seem unstable, most of all where that element is among its competing phases.", "r²SCAN can give a metal moments that are too large, or that the real one lacks, and can choose the wrong order."], "caution": "The crystal's structure or ground state is in some doubt; see the notes after the results.", "structure": {"cell": {"a": 5.048, "b": 7.787, "c": 17.048}, "sites": [["Hf", "4i", 0, 0, 0.1418], ["Hf", "8l", 0, 0.261, 0.4056], ["Fe", "4g", 0, 0.2535, 0], ["Fe", "8k", 0.25, 0.25, 0.25], ["Si", "4e", 0.2566, 0, 0], ["Si", "4f", 0.2599, 0.5, 0], ["Si", "4i", 0, 0, 0.3001], ["Si", "4j", 0.5, 0, 0.2114], ["Si", "8l", 0, 0.3506, 0.1358]], "relaxed_in": "r²SCAN", "starting_structure": "a calculated one from the Materials Project"}, "values": {"mean_charges_e": {"Hf": 1.5, "Fe": -0.29, "Si": -0.61}, "charges_of_unlike_sites_e": {"Fe1": -0.42, "Fe2": -0.22, "Si1": -1.06, "Si2": -0.4, "Si3": -0.48, "Si4": -0.7, "Si5": -0.5}, "mean_basin_volumes_Å3": {"Hf": 13.0, "Fe": 11.9, "Si": 15.4}}, "ground_state": {"method": "r²SCAN", "program": "our DFT code", "energy_above_hull_meV_per_atom": 2, "magnetic_order": "antiferromagnetic", "kind_of_order_is_decided_in_this_method": false}, "notes_on_the_results": {"notes": ["The remaining notes are on the crystal's structure and ground state.", "The magnetic order is undecided, since the lowest states are too close to rank with confidence."]}, "run_times": {"this_property": ["Our DFT code, r²SCAN single point with Bader charges (48 atoms, 160 k-points, spin-polarised): 8.6 min on 16 vCPUs (AMD EPYC)."]}}